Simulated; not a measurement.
{"formula": "BaNb2O6", "space_group": "Pmma", "property": "spin–orbit splittings at the band edges", "method": {"name": "r²SCAN with spin–orbit coupling", "program": "dft", "known_error": "In our tests on 11 semiconductors with no atom heavier than tellurium, r²SCAN's split-off energies were typically 5% under the measured ones (in Carrier and Wei, arXiv:cond-mat/0403409), while its gaps are usually too narrow, and its spin splittings have had only one test against measurement (Sakano et al., arXiv:1205.3005)."}, "notes": ["The bands, and so the gap, were made self-consistent with spin–orbit coupling, with no atom moved.", "The crystal has an inversion, which with time reversal keeps every level twofold, so no band's spins are split.", "Coordinates of k are in the reciprocal axes of the conventional cell.", "The remaining notes are on the crystal's structure and ground state.", "A real form can lie above another if it is made at high pressure or temperature. DFT can also misrank two forms, as r²SCAN puts rutile above anatase, and hcp Co above bcc.", "The gap in r²SCAN is typically 20 to 30% too narrow, by our tests."], "structure": {"cell": {"a": 10.506, "b": 3.924, "c": 6.161}, "sites": [["Ba", "2e", 0.25, 0, 0.1828], ["Nb", "4j", 0.0775, 0.5, 0.7147], ["O", "2b", 0, 0.5, 0], ["O", "2f", 0.25, 0.5, 0.844], ["O", "4i", 0.0849, 0, 0.7205], ["O", "4j", 0.1076, 0.5, 0.3968]], "relaxed_in": "r²SCAN", "starting_structure": "a calculated one from the Materials Project"}, "values": {"r²SCAN_gap_without_the_coupling_eV": 2.35, "r²SCAN_gap_with_the_coupling_eV": 2.34, "valence_top_at": "zone-boundary point k = (0, 0.5, 0)", "conduction_bottom_at": "near k = (0.37, 0, 0.5)", "valence_spin_splitting_meV": 0, "valence_spin_splitting_coefficient_α_eV_Å": 0, "conduction_spin_splitting_meV": 0, "conduction_spin_splitting_coefficient_α_eV_Å": 0}, "measured": ["Measured on BaNb2O6 (C2221): band gap 3.77 eV (powder, diffuse reflectance).", "Measured on BaNb2O6 (C2221): band gap 3.84 eV (powder, diffuse reflectance)."], "ground_state": {"method": "r²SCAN", "program": "dft", "energy_above_hull_meV_per_atom": 36, "magnetic_order": "none"}, "notes_on_the_results": {"notes": ["Without the coupling, neither edge is a threefold level that lies clear of the other bands, so no split-off energy is given.", "The remaining notes are on the crystal's structure and ground state.", "The crystal lies 36 meV per atom above another structure of this formula, a measured one (COD 1534920) in space group P2_1/c."]}, "run_times": {"this_property": ["r²SCAN+SOC single point with band energies (18 atoms, 40 k-points, with a search for the band edges): 7.4 min on 16 vCPUs (AMD EPYC)."]}}